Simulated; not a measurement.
{"formula": "Ag3Cu2F7", "space_group": "I4/mmm", "property": "lattice thermal conductivity", "of": {"temperature_K": 300}, "method": {"name": "harmonic phonons by finite displacements in r²SCAN", "program": "Our DFT code for the forces and phonopy 4.13 for the interpolation, with our own scripts for the force constants and sums", "known_error": "In our tests of r²SCAN, 11 of 136 crystals with a measured structure had an imaginary mode, and in 7 crystals whose lowest mode was at 20i to 73i cm⁻¹, VASP's lay within 9 cm⁻¹ of it."}, "notes": ["The electrons are smeared by 0.15 eV, which weakens any anomaly that comes from the Fermi surface.", "The k-points can move a metal's low modes far: in our tests a denser mesh raised one by half in one metal, and made a large imaginary one real in another.", "The spectrum is that of this magnetic state, and weak moments that the real metal lacks could hide an instability.", "Wavevectors q are in the reciprocal axes of the conventional cell.", "The remaining notes are on the crystal's structure and ground state.", "Without a U, r²SCAN can turn an insulating oxide or halide with moments into a metal.", "r²SCAN can give a metal moments that are too large, or that the real one lacks, and can choose the wrong order."], "caution": "Some of these results are doubtful; see the notes after them.", "structure": {"cell": {"a": 4.031, "c": 19.223}, "sites": [["Ag", "2a", 0, 0, 0], ["Ag", "4e", 0, 0, 0.1826], ["Cu", "4e", 0, 0, 0.3999], ["F", "2b", 0, 0, 0.5], ["F", "4e", 0, 0, 0.3005], ["F", "8g", 0, 0.5, 0.0965]], "relaxed_in": "r²SCAN", "starting_structure": "a calculated one from the Alexandria database"}, "values": {"conductivity_W_per_m_K": null}, "ground_state": {"method": "r²SCAN", "program": "our DFT code", "energy_above_hull_meV_per_atom": 51, "magnetic_order": "antiferromagnetic"}, "notes_on_the_results": {"notes": ["No conductivity was calculated, since the Boltzmann equation needs every phonon to be real.", "The imaginary modes weren't calculated again with more k-points, although too few can make one where the bands are steep.", "There are imaginary modes at 2 of the 4 wavevectors that were calculated. The lowest calculated mode is 704i cm⁻¹ at q = (1/2, 1/2, 0). It has 100% of its kinetic energy on F, and moves the atoms mostly perpendicular to c. F moves furthest. So in r²SCAN the crystal would distort at 0 K, but that functional can invent such a mode in a magnetic metal. In our test it gave a stable ferromagnet (hcp Co) a mode of about 250i cm⁻¹ in two codes, where PBEsol has a real one at 266 cm⁻¹.", "The remaining notes are on the crystal's structure and ground state.", "The Cu ions lie on a symmetry axis and, by a rough count from the net moment, may have their d level partly filled, and no run started from a Jahn–Teller distortion that alternates from ion to ion. So r²SCAN could have missed a gap that needs such a distortion, or an order of the orbitals or charges."]}, "run_times": {"this_property": ["Our DFT code, r²SCAN single point, 38 runs (spin-polarised): from 21 s (12 atoms, 512 k-points) to 2.4 min (24 atoms, 256 k-points) on 16 vCPUs (AMD EPYC), summing to 57 min.", "phonopy, phonon spectrum and thermal properties from given force constants (12 atoms): 2 s on 4 vCPUs (AMD EPYC).", "phonopy, phonon density of states from given force constants (12 atoms): 2 s on 4 vCPUs (AMD EPYC).", "Together these used 15 vCPU-hours."]}}